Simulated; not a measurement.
{"molecule": "NbI", "what": "How niobium monoiodide ionises, takes up an electron and breaks into ions, in the gas", "formula": "INb", "about": "Each species is calculated as one molecule in vacuum, in its lowest form found. Molecules are chosen to fill series, and some have never been made.", "series": ["The ions of MI, in the gas", "The ions of NbX, in the gas", "The ions of NbIₙ, in the gas", "Ions by the loss of I from MI, in the gas", "Ions by the loss of X from NbX, in the gas", "Ions by the loss of I from NbIₙ, in the gas"], "method": {"program": "PySCF 2.15.1, with density fitting. Our own code converges most of its orbitals, by direct minimisation, moves the atoms, and does some of its sums in a faster order.", "structures": "Relaxed in ωB97X-D3(BJ) and def2-TZVP (def2-SVP on C and H past 12 atoms), with core potentials beyond Kr, and with diffuse s and p functions for an anion. Differences of its forces gave the harmonic vibrations. Hirshfeld's charges and spins rest on spherical, spin-restricted Hartree–Fock atoms in their ground configurations, with fractional fillings.", "search": "A neutral's shapes, conformers and spins were searched with the learned potential OrbMol-v2, and then with DFT. Each ion was relaxed in its likely spins, first in def2-SVP, from the neutral's structure, from forms that the potential proposed and, with up to 8 atoms, from stretched and bent ones. It's the lowest form that any start reached, even if its bonds changed. Other isomers weren't searched for, and may lie lower.", "energies": "Differences of single points on those structures, with all electrons and scalar relativity (X2C), in x2c-TZVPPall with diffuse s, p and d functions (on H, x2c-TZVPall with a diffuse s). Each electronic state is the lowest found in ωB97X-D3(BJ), and the other methods start from it. Open shells are unrestricted, and so is a singlet where that was found to lower it. The main method is ωB97M-V, whose VV10 term is added after convergence, and B2GP-PLYP is a double hybrid. Each species has the spin that is lowest in ωB97M-V, unless all three other functionals put another lower. PBE0, and r²SCAN more so, tend to spread a hole or an extra electron too widely, which makes such ions too stable. An anion counts only if it holds its electron, in ωB97M-V and at its own structure, since the energy of one that doesn't depends on the basis.", "CCSD(T)": "On BHandHLYP's determinant of the same state, in x2c-QZVPPall with diffuse s to f functions (on H, x2c-TZVPPall with diffuse s and p). The empty orbitals are cut to the natural ones with fillings over about 10⁻⁴, and MP2 adds the rest. The valence is correlated, with the outer core of groups 1 to 12 and the filled d shell of groups 13 and 14. It isn't extrapolated to a complete basis.", "shared_terms": "Every method's value includes the same spin–orbit shift, from two-component X2C with Boettger's screening, in a split-valence basis, with 30% exact and 70% non-collinear Slater exchange, whose spin part is scaled where a transition metal's spin would otherwise change. In tests that scaling itself lowered a state by up to 0.14 eV (2% of an ionisation energy), and which states had it isn't recorded. The shift can also miss much of a degenerate level's lowering, which matters most in small radicals of heavy metals. Adiabatic values and thresholds are for 0 K, with the same unscaled zero-point energies. Vertical ones have none. An affinity is positive where the anion lies below the neutral.", "neutrals_whose_search_was_refined_in_PBE0-D3(BJ)_in_dft": ["NbI"]}, "checks_against_measurements": ["On 24 measured vertical ionisation energies of transition metals' compounds (d⁰ and d¹⁰ halides and oxides, metallocenes and two carbonyls), ωB97M-V is off by a mean of 0.22 eV (2.3%), which passes the limit of 5% that was set beforehand, as do its trends. It had no case like this one, so this counts as unchecked.", "On 23 measured adiabatic ionisation energies of transition metals' compounds (small oxides, carbonyls, Cp compounds and three monofluorides), ωB97M-V is off by a mean of 0.22 eV (2.9%), which passes the limit of 5% that was set beforehand, as do its trends. It had no case like this one, so this counts as unchecked.", "On 36 measured adiabatic electron affinities of transition metals' compounds (mostly oxides and carbonyls, with only two halides), ωB97M-V is off by a mean of 0.20 eV (9.8%), which passes the limit of 12% that was set beforehand, as do its trends. It had no case like this one, so this counts as unchecked.", "On 14 measured vertical detachment energies (two thirds of them of metal halides' closed-shell anions), ωB97M-V is off by a mean of 0.13 eV (2.7%), but that is too few to judge. It gave no value for 1 more. Its mean signed error is -2.0%, and its largest is 0.22 eV. Its differences between related molecules are 17% off, and 5 of the 5 that are clearly not zero have the right sign. The other methods' mean errors are PBE0-D3(BJ) 11.1% on 14, r²SCAN-D4 15.0% on 14, B2GP-PLYP-D3(BJ) 5.4% on 14, CCSD(T) 1.2% on 14.", "On 16 measured thresholds of dissociative ionisation (of halomethanes, three hydrides and three carbonyls), ωB97M-V is off by a mean of 0.25 eV (2.1%), which passes the limit of 3% that was set beforehand, as do its trends. It had no case like this one, so this counts as unchecked.", "Vertical affinities and the other thresholds have no check of their own."], "check_of_the_search": "120 of these molecules, of up to 25 atoms, were drawn at random and calculated again from other starts, with twice the search. Of 63 main-group ones, 59 kept their ionisation energies and adiabatic affinity within 0.05 eV (about 0.5% of an ionisation energy), and in 1 a value changed by over 0.2 eV or only one search found the ion. Of 57 with a transition metal, 54 kept their ionisation energies and adiabatic affinity within 0.05 eV (about 0.5% of an ionisation energy), and in none a value changed by over 0.2 eV or only one search found the ion.", "check_in_a_second_code": "Psi4 1.11 repeated ωB97M-V's single points for 56 small molecules drawn at random, from its own first guess and with no search for the electronic state. Of 99 adiabatic ionisation energies and affinities, 88 agree within 0.02 eV (about 0.2% of an ionisation energy, or 1% of an affinity), and 9 differ by over 0.1 eV. In 8 of those Psi4's total energies are the higher, as they would be if it stopped in a higher state. The median difference is 0.3 meV. ", "doubts": ["One determinant may give only part of the spin–orbit lowering of the free Nb⁺, so thresholds that produce it may be too high.", "One determinant may give only part of the spin–orbit lowering of the free Nb⁻, so thresholds that produce it may be too high.", "ωB97X-D3(BJ)'s bonds from iodine to heavy atoms are often 1 to 2% shorter than PBE0-D3(BJ)'s, and probably too short and stiff. We estimate that this lowers every method's vertical affinity and detachment energy by about 0.05 eV for each iodine, and by up to 0.3 eV (10 to 17%) in SnI4.", "Some of these results are doubtful; see the notes after them."], "ionisation": {"vertical_ionisation_energy": {"eV": {"ωB97M-V": 7.11, "PBE0-D3(BJ)": 7.12, "r²SCAN-D4": 7.11, "B2GP-PLYP-D3(BJ)": 6.98, "CCSD(T)": 7.0}, "agreement": "They agree on its sign, and span 0.14 eV (2% of ωB97M-V's).", "of_which_eV": {"spin–orbit": 0.02}}, "adiabatic_ionisation_energy": {"eV": {"ωB97M-V": 7.07, "PBE0-D3(BJ)": 7.09, "r²SCAN-D4": 7.1, "B2GP-PLYP-D3(BJ)": 6.93, "CCSD(T)": 6.96}, "agreement": "They agree on its sign, and span 0.17 eV (2% of ωB97M-V's).", "of_which_eV": {"zero-point": 0.0, "spin–orbit": 0.02}}, "the_ion's_relaxation_from_the_neutral's_structure_in_ωB97M-V_eV": -0.05, "the_orbital_that_is_emptied_in_ωB97M-V": {"percent_on": {"Nb 4d": 79, "I 5p": 17, "beyond the free atoms' filled and partly filled shells": 4}, "rms_radius_Å": 1.6, "without_that_electron_it_is_a": "quartet"}}, "attachment": {"vertical_electron_affinity": {"eV": {"ωB97M-V": 1.09, "PBE0-D3(BJ)": 1.2, "r²SCAN-D4": 1.24, "B2GP-PLYP-D3(BJ)": 1.03, "CCSD(T)": 1.14}, "agreement": "They agree on its sign, and span 0.21 eV (19% of ωB97M-V's).", "of_which_eV": {"spin–orbit": -0.06}}, "adiabatic_electron_affinity": {"eV": {"ωB97M-V": 1.26, "PBE0-D3(BJ)": 1.34, "r²SCAN-D4": 1.38, "B2GP-PLYP-D3(BJ)": 1.18, "CCSD(T)": 1.3}, "agreement": "They agree on its sign, and span 0.20 eV (16% of ωB97M-V's).", "of_which_eV": {"zero-point": 0.0, "spin–orbit": -0.06}}, "anion's_vertical_detachment_energy": {"eV": {"ωB97M-V": 1.3, "PBE0-D3(BJ)": 1.4, "r²SCAN-D4": 1.43, "B2GP-PLYP-D3(BJ)": 1.24, "CCSD(T)": 1.36}, "agreement": "They agree on its sign, and span 0.19 eV (15% of ωB97M-V's).", "of_which_eV": {"spin–orbit": -0.05}}, "the_ion's_relaxation_from_the_neutral's_structure_in_ωB97M-V_eV": -0.16, "the_extra_electron's_orbital_in_the_relaxed_anion_in_ωB97M-V": {"percent_on": {"Nb 4d": 88, "I 5p": 7, "beyond the free atoms' filled and partly filled shells": 6}, "rms_radius_Å": 1.6, "without_that_electron_it_is_a": "quintet"}}, "breaking": {"a_threshold_is": "The least energy that an electron has to bring, for two parts at rest in their lowest forms. An ion can appear later than that, since no barrier or rate of breaking is calculated, and attachment happens only at the molecule's resonances, which aren't calculated either. A negative threshold means that the step gives out energy. To break a bond into neutrals or an ion pair, an electron usually has to excite the molecule first, which can take several eV more than the energy given. Only the breaks that are listed were calculated, and another, such as one within a ligand or the loss of H2 or HX, may need less.", "breaks": [{"parts": [{"species": "Nb", "name": "niobium atom", "spins": {"Nb": "sextet", "Nb⁺": "quintet", "Nb⁻": "quintet"}, "in_ωB97M-V_eV": {"adiabatic ionisation energy": 6.59, "adiabatic electron affinity": 0.7}}, {"species": "I", "name": "iodine atom", "spins": {"I": "doublet", "I⁺": "triplet", "I⁻": "singlet"}, "in_ωB97M-V_eV": {"adiabatic ionisation energy": 10.32, "adiabatic electron affinity": 2.92}}], "thresholds": [{"bond dissociation energy at 0 K": "NbI → Nb + I", "eV": {"ωB97M-V": 3.1, "PBE0-D3(BJ)": 3.17, "r²SCAN-D4": 3.17, "B2GP-PLYP-D3(BJ)": 3.36, "CCSD(T)": 3.16}, "agreement": "They agree on its sign, and span 0.26 eV (8% of ωB97M-V's).", "of_which_eV": {"zero-point": -0.02, "spin–orbit": -0.24}}, {"dissociative ionisation": "e⁻ + NbI → Nb⁺ + I + 2 e⁻", "eV": {"ωB97M-V": 9.69, "PBE0-D3(BJ)": 10.05, "r²SCAN-D4": 10.24, "B2GP-PLYP-D3(BJ)": 10.02, "CCSD(T)": 9.92}, "agreement": "They agree on its sign, and span 0.55 eV (6% of ωB97M-V's).", "of_which_eV": {"zero-point": -0.02, "spin–orbit": -0.25}, "dissociation_energy_of_NbI⁺_into_these_in_ωB97M-V_eV": 2.62}, {"dissociative ionisation": "e⁻ + NbI → Nb + I⁺ + 2 e⁻", "eV": {"ωB97M-V": 13.42, "PBE0-D3(BJ)": 13.53, "r²SCAN-D4": 13.55, "B2GP-PLYP-D3(BJ)": 13.62, "CCSD(T)": 13.42}, "agreement": "They agree on its sign, and span 0.20 eV (1% of ωB97M-V's).", "of_which_eV": {"zero-point": -0.02, "spin–orbit": -0.45}, "dissociation_energy_of_NbI⁺_into_these_in_ωB97M-V_eV": 6.35}, {"dissociative attachment": "e⁻ + NbI → Nb⁻ + I", "eV": {"ωB97M-V": 2.4, "PBE0-D3(BJ)": 2.68, "r²SCAN-D4": 2.7, "B2GP-PLYP-D3(BJ)": 2.67, "CCSD(T)": 2.31}, "agreement": "They agree on its sign, and span 0.39 eV (16% of ωB97M-V's).", "of_which_eV": {"zero-point": -0.02, "spin–orbit": -0.25}, "dissociation_energy_of_NbI⁻_into_these_in_ωB97M-V_eV": 3.66}, {"dissociative attachment": "e⁻ + NbI → Nb + I⁻", "eV": {"ωB97M-V": 0.18, "PBE0-D3(BJ)": 0.2, "r²SCAN-D4": 0.17, "B2GP-PLYP-D3(BJ)": 0.44, "CCSD(T)": 0.22}, "agreement": "They agree on its sign, and span 0.27 eV (150% of ωB97M-V's).", "of_which_eV": {"zero-point": -0.02, "spin–orbit": 0.06}, "dissociation_energy_of_NbI⁻_into_these_in_ωB97M-V_eV": 1.43}, {"ion pair": "e⁻ + NbI → Nb⁺ + I⁻ + e⁻", "eV": {"ωB97M-V": 6.76, "PBE0-D3(BJ)": 7.08, "r²SCAN-D4": 7.24, "B2GP-PLYP-D3(BJ)": 7.1, "CCSD(T)": 6.98}, "agreement": "They agree on its sign, and span 0.48 eV (7% of ωB97M-V's).", "of_which_eV": {"zero-point": -0.02, "spin–orbit": 0.05}}]}], "notes": ["In ωB97M-V the lowest dissociative ionisation here is e⁻ + NbI → Nb⁺ + I + 2 e⁻, at 9.69 eV. It's the lowest in the other methods too.", "In ωB97M-V the lowest dissociative attachment here is e⁻ + NbI → Nb + I⁻, at 0.18 eV. It's the lowest in the other methods too."]}, "structures": [{"species": "NbI", "spin": "quintet", "⟨S²⟩_in_ωB97M-V": 6.01, "spins_relaxed": ["triplet", "quintet"], "in_ωB97X-D3(BJ)": {"parts": [{"part": "Nb", "count": 1, "Hirshfeld_charge_e": 0.24, "Hirshfeld_spin": 3.9}, {"part": "I", "count": 1, "distances_Å": {"Nb–I": 2.616}, "Hirshfeld_charge_e": -0.24, "Hirshfeld_spin": 0.1}], "zero_point_energy_eV": 0.015, "harmonic_wavenumbers_cm⁻¹": "242", "atoms_Å": "Nb 0.000 0.000 0.000; I -2.562 0.090 -0.522"}}, {"species": "NbI⁺", "spin": "quartet", "⟨S²⟩_in_ωB97M-V": 3.78, "spins_relaxed": ["doublet", "quartet", "sextet"], "starts_relaxed": {"by DFT": 9}, "in_ωB97X-D3(BJ)": {"parts": [{"part": "Nb", "count": 1, "Hirshfeld_charge_e": 0.88, "Hirshfeld_spin": 3.0}, {"part": "I", "count": 1, "distances_Å": {"Nb–I": 2.5}, "Hirshfeld_charge_e": 0.12, "Hirshfeld_spin": -0.01}], "zero_point_energy_eV": 0.018, "harmonic_wavenumbers_cm⁻¹": "292", "atoms_Å": "Nb 0.000 0.000 0.000; I -2.446 0.061 -0.514"}}, {"species": "NbI⁻", "spin": "sextet", "⟨S²⟩_in_ωB97M-V": 8.76, "spins_relaxed": ["doublet", "quartet", "sextet"], "electronic_energies_of_other_low_spins_over_this_one_eV": {"quartet": {"ωB97M-V": 0.13, "PBE0-D3(BJ)": 0.51, "r²SCAN-D4": 0.62, "B2GP-PLYP-D3(BJ)": 0.15}}, "starts_relaxed": {"by DFT": 12}, "in_ωB97X-D3(BJ)": {"parts": [{"part": "Nb", "count": 1, "Hirshfeld_charge_e": -0.5, "Hirshfeld_spin": 4.85}, {"part": "I", "count": 1, "distances_Å": {"Nb–I": 2.774}, "Hirshfeld_charge_e": -0.5, "Hirshfeld_spin": 0.15}], "zero_point_energy_eV": 0.011, "harmonic_wavenumbers_cm⁻¹": "174", "atoms_Å": "Nb 0.000 0.000 0.000; I -2.721 0.064 -0.535"}}], "notes_on_the_results": {"doubts": ["The spin–orbit shift, which is only rough for a transition metal's ions, is 0.45 eV for e⁻ + NbI → Nb + I⁺ + 2 e⁻ (and over 0.1 eV for 3 more thresholds).", "The quartet of NbI⁻ lies too close to its sextet to be sure of its spin."]}, "run_times": ["ωB97X-D3(BJ) relaxations of a neutral species, with its vibrations, and its single points in four functionals and with spin–orbit coupling, and its ions at that structure, its Hartree–Fock orbitals and its dipole in small fields, in PySCF, 3 runs (1 to 2 atoms): 43 to 601 s each on 4 vCPUs (AMD EPYC).", "CCSD(T) in a quadruple-zeta basis, in PySCF, 9 runs (1 to 2 atoms): 11 to 430 s each on 4 vCPUs (AMD EPYC, Intel Xeon).", "ωB97X-D3(BJ) relaxations of a cation, with its vibrations, and its single points in four functionals and with spin–orbit coupling, in PySCF, 3 runs (1 to 2 atoms): 37 to 428 s each on 4 vCPUs (AMD EPYC).", "ωB97X-D3(BJ) relaxations of an anion, with its vibrations, and its single points in four functionals and with spin–orbit coupling, in PySCF, 3 runs (1 to 2 atoms): 39 to 387 s each on 4 vCPUs (AMD EPYC)."]}